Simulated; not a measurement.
{"formula": "CsMnHP3O10", "space_group": "C2", "property": "phonon spectrum", "method": {"name": "harmonic phonons by finite displacements in r²SCAN+U", "program": "Our DFT code for the forces and phonopy 4.13 for the dynamical matrices, with our own scripts for the force constants, their interpolation and the sums", "known_error": "In our tests of r²SCAN, 11 of 136 crystals with a measured structure had an imaginary mode, and in 7 crystals whose lowest mode was at 20i to 73i cm⁻¹, VASP's lay within 9 cm⁻¹ of it. Those tests had phonopy's usual interpolation, and not this one, which hasn't been tested against measurement. It's least sure for the softest sound waves, which it can make too stiff or too soft, above all in layers, chains or molecules."}, "notes": ["The force constants are from frozen waves at 6 distinct wavevectors, on a superlattice that is at least 12 Å across.", "The LO–TO splitting is from Born charges and ε∞ found by perturbation theory in our DFT code with PBEsol+U, on the crystal as relaxed in PBEsol+U, with a U of 3.9 eV on Mn, so the longitudinal modes and the highest frequency are less sure than the rest.", "The optical frequencies at Γ are without the shift of the longitudinal modes.", "The zone's boundary is listed only where a wave doubles the cell.", "A negative frequency is an imaginary one.", "Wavevectors q are in the reciprocal axes of the conventional cell.", "The remaining notes are on the crystal's structure and ground state.", "In our tests on oxides, the gap in r²SCAN with a U missed measured ones by 0.5 eV on average, and was about as often too wide as too narrow.", "r²SCAN+U can choose the wrong magnetic order, or give one to a crystal that really has none."], "caution": "Some of these results are doubtful; see the notes after them.", "structure": {"cell": {"a": 8.998, "b": 8.678, "c": 6.55, "beta": 113.43}, "sites": [["Cs", "2a", 0, 0, 0], ["Mn", "2b", 0, 0.6671, 0.5], ["H", "2b", 0, 0.2516, 0.5], ["P", "2a", 0, 0.5675, 0], ["P", "4c", 0.177, 0.3836, 0.3931], ["O", "4c", 0.0532, 0.2563, 0.359], ["O", "4c", 0.0653, 0.6553, 0.8584], ["O", "4c", 0.1414, 0.4526, 0.1493], ["O", "4c", 0.1492, 0.8314, 0.5204], ["O", "4c", 0.1634, 0.5139, 0.5408]], "relaxed_in": "r²SCAN+U (U = 1.7 eV on Mn)", "starting_structure": "a measured one from the Crystallography Open Database"}, "values": {"has_imaginary_modes": true, "most_imaginary_frequency_cm-1": -448, "most_imaginary_at": "Γ", "highest_frequency_cm-1": 1355, "optical_frequencies_at_gamma_cm-1": [-448, 28, 62, 75, 77, 100, 136, 167, 181, 190, 195, 225, 232, 234, 296, 299, 316, 369, 373, 385, 423, 439, 478, 483, 506, 521, 525, 589, 592, 614, 668, 718, 762, 907, 985, 1026, 1031, 1087, 1094, 1122, 1205, 1235, 1246, 1288, 1345], "highest_longitudinal_frequency_at_gamma_cm-1": 1353, "frequencies_at_zone_boundary_cm-1": {"q = (1, 0, 0)": [-411, 18, 40, 58, 60, 79, 87, 117, 124, 163, 166, 170, 198, 210, 228, 266, 267, 292, 308, 315, 327, 372, 378, 399, 420, 452, 487, 529, 541, 552, 580, 593, 626, 677, 722, 767, 925, 988, 1023, 1036, 1061, 1128, 1170, 1228, 1235, 1247, 1294, 1348], "q = (1/2, 1/2, 0)": [-387, 24, 47, 55, 61, 65, 70, 108, 130, 145, 160, 182, 187, 189, 230, 234, 288, 290, 308, 316, 359, 372, 383, 405, 429, 467, 489, 511, 526, 554, 583, 594, 628, 670, 720, 766, 922, 986, 1027, 1040, 1092, 1122, 1174, 1201, 1237, 1250, 1292, 1350], "q = (0, 0, 1/2)": [-329, 22, 51, 61, 64, 73, 98, 106, 133, 147, 154, 173, 189, 196, 221, 223, 259, 297, 297, 307, 324, 393, 398, 419, 446, 483, 490, 505, 536, 549, 566, 612, 633, 679, 716, 763, 959, 998, 1011, 1050, 1090, 1093, 1116, 1191, 1254, 1273, 1326, 1345], "q = (1, 0, 1/2)": [-300, -14, 26, 32, 58, 62, 82, 120, 145, 157, 174, 189, 194, 207, 230, 244, 280, 294, 312, 313, 330, 378, 385, 420, 438, 459, 478, 485, 537, 554, 584, 616, 644, 685, 720, 775, 908, 991, 1012, 1052, 1059, 1119, 1149, 1192, 1248, 1280, 1322, 1348], "q = (1/2, 1/2, 1/2)": [-278, 20, 28, 54, 71, 90, 100, 122, 142, 148, 152, 174, 201, 203, 208, 234, 285, 300, 304, 313, 351, 356, 399, 419, 448, 468, 483, 500, 539, 545, 570, 612, 640, 682, 716, 772, 911, 993, 1016, 1052, 1091, 1117, 1148, 1175, 1250, 1274, 1322, 1355]}, "dispersion_cm-1": {"(ζ, 0, 0)": {"ζ = 0": [-336, 0, 0, 0, 34, 68, 75, 79, 100, 136, 168, 181, 194, 195, 228, 232, 234, 296, 302, 316, 370, 373, 391, 423, 448, 478, 487, 506, 525, 570, 589, 592, 614, 668, 718, 766, 930, 985, 1031, 1037, 1087, 1122, 1174, 1205, 1237, 1255, 1291, 1345], "ζ = 1/2*": [-362, 25, 48, 52, 64, 71, 92, 101, 113, 150, 164, 179, 185, 213, 224, 233, 259, 292, 305, 320, 360, 380, 388, 398, 432, 463, 486, 514, 532, 560, 584, 594, 626, 672, 719, 766, 931, 984, 1029, 1038, 1077, 1123, 1181, 1201, 1237, 1253, 1294, 1346], "ζ = 1": [-411, 18, 40, 58, 60, 79, 87, 117, 124, 163, 166, 170, 198, 210, 228, 266, 267, 292, 308, 315, 327, 372, 378, 399, 420, 452, 487, 529, 541, 552, 580, 593, 626, 677, 722, 767, 925, 988, 1023, 1036, 1061, 1128, 1170, 1228, 1235, 1247, 1294, 1348]}, "(0, ζ, 0)": {"ζ = 0": [-448, 0, 0, 0, 28, 62, 77, 81, 100, 139, 167, 181, 190, 195, 225, 234, 235, 297, 299, 319, 369, 373, 385, 433, 439, 483, 483, 508, 521, 548, 591, 592, 614, 670, 719, 762, 907, 995, 1026, 1032, 1094, 1122, 1166, 1208, 1235, 1246, 1288, 1353], "ζ = 1/2*": [-427, 18, 41, 47, 65, 72, 89, 97, 109, 155, 156, 186, 194, 202, 228, 241, 246, 294, 309, 316, 357, 374, 376, 418, 430, 466, 485, 520, 527, 545, 587, 592, 622, 673, 721, 765, 913, 991, 1028, 1034, 1080, 1125, 1168, 1218, 1236, 1246, 1291, 1352], "ζ = 1": [-411, 18, 40, 58, 60, 79, 87, 117, 124, 163, 166, 170, 198, 210, 228, 266, 267, 292, 308, 315, 327, 372, 378, 399, 420, 452, 487, 529, 541, 552, 580, 593, 626, 677, 722, 767, 925, 988, 1023, 1036, 1061, 1128, 1170, 1228, 1235, 1247, 1294, 1348]}, "(0, 0, ζ)": {"ζ = 0": [-332, 0, 0, 0, 29, 69, 75, 78, 100, 136, 167, 181, 192, 195, 226, 232, 276, 296, 301, 316, 370, 373, 386, 423, 443, 478, 492, 506, 525, 532, 589, 606, 640, 668, 718, 763, 973, 985, 1026, 1031, 1087, 1094, 1122, 1205, 1245, 1263, 1320, 1345], "ζ = 1/4*": [-330, 22, 34, 47, 57, 72, 80, 88, 113, 141, 166, 177, 191, 204, 218, 233, 257, 297, 303, 314, 337, 383, 408, 413, 444, 480, 491, 508, 523, 545, 578, 610, 635, 674, 717, 763, 964, 994, 1016, 1043, 1088, 1094, 1119, 1197, 1252, 1268, 1323, 1345], "ζ = 1/2": [-329, 22, 51, 61, 64, 73, 98, 106, 133, 147, 154, 173, 189, 196, 221, 223, 259, 297, 297, 307, 324, 393, 398, 419, 446, 483, 490, 505, 536, 549, 566, 612, 633, 679, 716, 763, 959, 998, 1011, 1050, 1090, 1093, 1116, 1191, 1254, 1273, 1326, 1345]}}, "density_of_states": {"bin_width_cm-1": 100, "percent_of_modes": [13, 13, 9, 10, 9, 9, 6, 4, 0, 4, 6, 6, 5, 4], "percent_imaginary": 2.1}, "mean_frequency_cm-1": null, "zero_point_energy_meV_per_atom": null, "vibrational_entropy_J_per_K_mol_atoms": null, "isochoric_heat_capacity_J_per_K_mol_atoms": null}, "ground_state": {"method": "r²SCAN+U", "program": "our DFT code", "energy_above_hull_meV_per_atom": 0, "magnetic_order": "antiferromagnetic"}, "notes_on_the_results": {"notes": ["For the interpolation, each force constant, apart from the dipoles' part, which is summed by Ewald's method, is shared among its pair's periodic images, with weights that fall as the seventh power of their distance, and the shares are then adjusted to meet Born and Huang's conditions of rotational invariance and zero stress. That leaves the modes at the superlattice's own wavevectors as they were calculated.", "There are imaginary modes at 6 of the 6 wavevectors that were calculated. The lowest calculated mode is 448i cm⁻¹ at Γ. It has 59% of its kinetic energy on H, 27% on P and 13% on O. H moves furthest. So the crystal would distort at 0 K, unless zero-point motion prevents it. Heat can make such a structure stable, which harmonic phonons can't show.", "The sums over the modes don't count as values, since they need every mode to be real. With every imaginary mode, which is 2.1% of all, taken as a real one of the same size, the sums over the zone give a mean frequency of 534 cm⁻¹, a zero-point energy of 99.3 meV per atom, and at 298 K an entropy of 17.8 and a heat capacity of 15.5 J/(K·mol of atoms). The lowest gap in the spectrum runs from 661 to 668 cm⁻¹.", "The forces are those of its calculated antiferromagnetic order at 0 K.", "The dispersion's lines are in the reciprocal axes of the conventional cell, and run from Γ up to the wave that doubles the primitive cell. A point with * is interpolated, which is least sure for the lowest branches, and can make a real mode imaginary, or an imaginary one real. At ζ = 0 the longitudinal modes have their shift for that direction."]}, "run_times": {"this_property": ["Our DFT code, r²SCAN+U single point, 223 runs (spin-polarised): from 15 s (32 atoms, 48 k-points) to 73 s (64 atoms, 24 k-points) on 16 vCPUs, summing to 2.3 h.", "Our DFT code, PBEsol+U single point, 2 runs (32 atoms, 24 k-points, spin-polarised): 26 to 29 s each on 4 vCPUs (AMD EPYC).", "Our DFT code, PBEsol+U single point (32 atoms, 96 k-points, spin-polarised): 30 s on 16 vCPUs (AMD EPYC).", "Our DFT code, PBEsol+U search for the lowest filling of the orbitals (32 atoms, 9 k-points, spin-polarised, light settings): 23 s on 4 vCPUs (AMD EPYC).", "Our DFT code, PBEsol+U relaxation (32 atoms, 24 k-points, spin-polarised, 8 steps): 27 s on 16 vCPUs (AMD EPYC).", "Our DFT code, PBEsol+U single point with band energies, 2 runs (32 atoms, 96 k-points, spin-polarised): 33 s (bands at 22 k-points) and 54 s (bands at 53 k-points) on 16 vCPUs (AMD EPYC).", "Our DFT code, PBEsol+U DFPT permittivity and Born charges with their ground state (32 atoms, 48 k-points, further k-points of its own for the field's response, spin-polarised): 87 s on 16 vCPUs (AMD EPYC).", "phonopy, phonon spectrum and thermal properties from given force constants (16 atoms): 12 s on 4 vCPUs (Intel Xeon).", "phonopy, phonon spectrum and thermal properties from given force constants (16 atoms): 42 s on 1 vCPU (Intel Xeon).", "phonopy, phonon density of states from given force constants (16 atoms): 13 s on 1 vCPU (Intel Xeon).", "phonopy, phonon dispersion from given force constants (16 atoms): 1 s on 1 vCPU (Intel Xeon).", "Together these used 38 vCPU-hours."]}}